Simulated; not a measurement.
{"formula": "BaCuTeO6", "space_group": "P312", "property": "infrared spectrum", "method": {"name": "r²SCAN, from the harmonic vibrations at Γ and the Born charges, with those charges from Berry phases, and with the electronic permittivity in HSE06", "program": "dft", "known_error": "In our tests of r²SCAN on 200 measured infrared and Raman lines of 41 crystals, half of the frequencies were within 1.6% and nine in ten within 7%, soft ones worst, but no intensity was compared with a measurement; none of those tests was on a magnet."}, "notes": ["In our tests HSE06's electronic permittivity was 5% below the measured one in MnO, and 7 to 25% below PBEsol+U's in four oxides.", "By symmetry, the optical modes are 3A1, seen in Raman spectra alone; 5A2, seen in infrared spectra alone; and 8E, seen in both Raman and infrared spectra.", "Only a few kinds of bond are examined in naming a mode's motion, so it may also stretch others.", "The magnetic order has less symmetry than the atoms, and the modes are averaged over its domains, so any splitting that it causes is left out.", "The lines are at their harmonic, transverse frequencies. Stability away from Γ wasn't calculated. Intensities are areas, averaged over directions and for a mole of the formula as it's written. A relative one has the largest as 100, and is null where symmetry forbids the line. Brackets give the direction of the field that is absorbed. Only the main shares of the kinetic energy are given.", "The values leave out spin–orbit coupling.", "The remaining notes are on the crystal's structure and ground state.", "r²SCAN can choose the wrong magnetic order, or give one to a crystal that really has none."], "caution": "The crystal's structure or ground state is in some doubt; see the notes after the results.", "values": {"infrared_active_lines": 13, "strongest_line_cm-1": 477, "its_intensity_km_per_mol": 2423, "total_intensity_km_per_mol": 4517, "highest_polar_longitudinal_frequency_cm-1": 686, "lines": [{"frequency_cm-1": 92, "symmetry": "E (⊥ c)", "relative_intensity": 6, "raman_active": true, "kinetic_energy": "Ba 67%"}, {"frequency_cm-1": 119, "symmetry": "A2 (∥ c)", "relative_intensity": 6, "raman_active": false, "kinetic_energy": "Ba 59%, O 28%"}, {"frequency_cm-1": 199, "symmetry": "A2 (∥ c)", "relative_intensity": 0, "raman_active": false, "kinetic_energy": "Te 49%, Cu 30%, O 18%"}, {"frequency_cm-1": 202, "symmetry": "E (⊥ c)", "relative_intensity": 4, "raman_active": true, "kinetic_energy": "O 97%"}, {"frequency_cm-1": 248, "symmetry": "A2 (∥ c)", "relative_intensity": 2, "raman_active": false, "kinetic_energy": "O 72%, Cu 22%"}, {"frequency_cm-1": 275, "symmetry": "E (⊥ c)", "relative_intensity": 27, "raman_active": true, "kinetic_energy": "O 86%"}, {"frequency_cm-1": 284, "symmetry": "A1", "relative_intensity": null, "raman_active": true, "kinetic_energy": "O 100%"}, {"frequency_cm-1": 318, "symmetry": "E (⊥ c)", "relative_intensity": 8, "raman_active": true, "kinetic_energy": "Cu 46%, Te 35%, O 19%"}, {"frequency_cm-1": 426, "symmetry": "E (⊥ c)", "relative_intensity": 0, "raman_active": true, "kinetic_energy": "O 90%", "motion": "stretches Cu–O"}, {"frequency_cm-1": 477, "symmetry": "E (⊥ c)", "relative_intensity": 100, "raman_active": true, "kinetic_energy": "O 81%, Cu 16%", "motion": "stretches Cu–O"}, {"frequency_cm-1": 535, "symmetry": "A2 (∥ c)", "relative_intensity": 12, "raman_active": false, "kinetic_energy": "O 73%, Cu 25%", "motion": "stretches Cu–O"}, {"frequency_cm-1": 555, "symmetry": "A1", "relative_intensity": null, "raman_active": true, "kinetic_energy": "O 100%", "motion": "stretches Cu–O"}, {"frequency_cm-1": 570, "symmetry": "E (⊥ c)", "relative_intensity": 0, "raman_active": true, "kinetic_energy": "O 99%", "motion": "stretches Te–O"}, {"frequency_cm-1": 618, "symmetry": "A2 (∥ c)", "relative_intensity": 6, "raman_active": false, "kinetic_energy": "O 87%", "motion": "stretches Te–O"}, {"frequency_cm-1": 675, "symmetry": "E (⊥ c)", "relative_intensity": 14, "raman_active": true, "kinetic_energy": "O 93%", "motion": "stretches Te–O"}, {"frequency_cm-1": 684, "symmetry": "A1", "relative_intensity": null, "raman_active": true, "kinetic_energy": "O 100%", "motion": "stretches Te–O"}]}, "structure": {"cell": {"a": 5.13, "c": 5.817}, "sites": [["Ba", "1a", 0, 0, 0], ["Cu", "1d", "1/3", "2/3", 0.5], ["Te", "1f", "2/3", "1/3", 0.5], ["O", "6l", 0.386, 0.0019, 0.688]], "relaxed_in": "r²SCAN", "starting_structure": "a calculated one from the Alexandria database"}, "ground_state": {"method": "r²SCAN", "program": "dft", "energy_above_hull_meV_per_atom": 67, "magnetic_order": "antiferromagnetic"}, "notes_on_the_results": {"notes": ["The Born charges, as means over directions and each element's atoms, are 3.11 for Ba, 1.82 for Cu, 4.76 for Te and −1.61 for O. A line's dipole needn't follow from the mean Born charges, since their principal values run from 2.60 to 4.11 for Ba, from 0.92 to 2.28 for Cu, from 1.35 to 6.46 for Te and from −2.56 to −0.83 for O.", "The remaining notes are on the crystal's structure and ground state.", "A distortion to a lower symmetry strains the crystal by up to 2.1% and shifts atoms by up to 0.09 Å, which is averaged out in the structure that is given.", "Without a U, the gap in r²SCAN of a compound with moments on an open d shell can be several times too narrow."]}, "run_times": {"this_property": ["r²SCAN finite-difference Γ-point phonons with their ground state (18 atoms, 150 k-points, spin-polarised): 27 min on 16 vCPUs (Intel Xeon).", "r²SCAN single point with Berry-phase polarisation, 55 runs (18 atoms, 280 k-points, spin-polarised): 32 s to 4.0 min each on 16 vCPUs, summing to 67 min.", "HSE06 single point (18 atoms, 32 k-points, spin-polarised): 63 s on 16 vCPUs (Intel Xeon).", "HSE06 DFPT permittivity and Born charges with their ground state (18 atoms, 32 k-points, further k-points of its own for the field's response, spin-polarised): 5.2 min on 32 vCPUs (AMD EPYC).", "Together these used 28 vCPU-hours."]}}